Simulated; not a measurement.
{"formula": "Ta3Mo(PO4)6", "space_group": "R3", "property": "band gap and magnetic moments under pressure", "method": {"name": "r²SCAN+U (U = 2.7 eV on Mo), from cells of slightly less and more volume with the shape and atoms relaxed, at 0 K", "program": "dft", "known_error": "In our tests of r²SCAN on nine mostly stiff crystals without moments, the gap's dE/d ln V was on average 1.0 eV from the measured one and its dE/dP 7 meV per GPa, though a soft crystal's error per GPa can be many times that, and those tests say nothing of a magnet's slopes."}, "notes": ["The slopes leave out spin–orbit coupling, which can change them.", "The remaining notes are on the crystal's structure and ground state.", "The gap in r²SCAN+U may be too narrow, but a U on Mo or W can also open a gap in a crystal that is really a metal.", "r²SCAN+U can choose the wrong magnetic order, or give one to a crystal that really has none."], "caution": "The crystal's structure or ground state is in some doubt; see the notes after the results.", "values": {"gap_slope_with_pressure_meV_per_GPa": 20.0, "gap_slope_with_log_volume_eV": -1.25, "least_direct_gap_slope_with_log_volume_eV": -1.2, "log_moment_slope_with_log_volume": -0.02, "hydrostatic_bulk_modulus_GPa": 62.6}, "structure": {"cell": {"a": 8.672, "c": 22.375}, "sites": [["Ta", "3a", 0, 0, 0], ["Ta", "3a", 0, 0, 0.215], ["Ta", "3a", 0, 0, 0.4984], ["Mo", "3a", 0, 0, 0.7141], ["P", "9b", -0.0019, 0.2821, 0.6079], ["P", "9b", 0.0044, 0.7206, 0.1066], ["O", "9b", 0.0513, 0.8473, 0.0526], ["O", "9b", 0.0593, 0.8379, 0.7677], ["O", "9b", 0.0214, 0.195, 0.5511], ["O", "9b", -0.0043, 0.1867, 0.2621], ["O", "9b", 0.1491, 0.6601, 0.8298], ["O", "9b", 0.1727, 0.4445, 0.3273], ["O", "9b", 0.1604, 0.684, 0.1145], ["O", "9b", 0.1764, 0.4571, 0.6186]], "relaxed_in": "r²SCAN+U (U = 2.7 eV on Mo)", "starting_structure": "a guess, made by putting other elements into a known structure and scaling its cell"}, "ground_state": {"method": "r²SCAN+U", "program": "dft", "energy_above_hull_meV_per_atom": 0, "band_gap_eV": 2.49, "band_gap_with_spin_orbit_eV": 2.37, "magnetic_order": "ferromagnetic", "kind_of_order_is_decided_in_this_method": false}, "notes_on_the_results": {"notes": ["With 2% less and more volume (steps of 0.02 in ln V), and the shape and atoms relaxed, in the same magnetic order, the pressure changes by +1.19 and −1.31 GPa, which is a bulk modulus of 62.6 GPa. Each 1% of volume changes a by 0.22% and c by 0.57%.", "The r²SCAN+U gap changes by +27 meV when squeezed and by −23 meV when stretched, so dE/d ln V is −1.25 eV and dE/dP is 20.0 meV per GPa.", "The least direct gap changes by +26 meV when squeezed and by −22 meV when stretched, so its dE/d ln V is −1.20 eV and its dE/dP is 19.2 meV per GPa.", "The integral of the spin density's size, which is 0.09 μB per atom, changes by +0.04% when squeezed and by −0.06% when stretched, so d ln m/d ln V is −0.02. The net moment doesn't change.", "The remaining notes are on the crystal's structure and ground state.", "The magnetic order is undecided, since the lowest states are too close to rank with confidence. The spins lie 8.7 Å or more apart and hardly couple, so they would be paramagnetic at all but the lowest temperatures."]}, "run_times": {"this_property": ["r²SCAN+U relaxation in a fixed cell, 7 runs (34 atoms, 98 k-points, spin-polarised): from 62 s (4 steps) to 2.1 min (7 steps) on 16 vCPUs (AMD EPYC), summing to 11 min.", "r²SCAN+U single point with band energies, 3 runs (34 atoms, 98 k-points, bands at 32 k-points, spin-polarised): 51 to 72 s each on 16 vCPUs, summing to 3.0 min.", "Together these used 3.7 vCPU-hours."]}}